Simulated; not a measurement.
{"formula": "P", "space_group": "Imma", "property": "relaxed structure and formation energy", "method": {"name": "r²SCAN", "program": "dft", "known_error": "On elements in our tests, it missed measured volumes by 1.5% on average. Its competing phases and elements may have used any of our builds. Put on one zero, their energies agreed within 0.13 meV per atom in nine of ten, but about one magnetic run in fifty ended in another state."}, "notes": ["A learned potential took the relaxation's first steps, and DFT finished it. No distortion of lower symmetry was looked for, except any that an order of spins or orbitals brings, so the crystal may be unstable against one.", "The hull is built from a list of measured and predicted phases of these elements, in the same method. Most of those were relaxed by a learned potential and then loosely by DFT, which in a few left the potential's cell as it was.", "The states at the Fermi level are averaged over about 0.1 eV.", "The relaxed crystal is itself among the listed phases, one from the Materials Project."], "values": {"formation_energy_eV_per_atom": 0.096, "energy_above_hull_meV_per_atom": 116, "cohesive_energy_eV_per_atom": 3.29, "band_gap_eV": 0.0, "states_at_fermi_level_per_eV_per_atom": 0.07, "unenhanced_sommerfeld_coefficient_mJ_per_K2_per_mol_of_atoms": 0.17, "density_g_per_cm3": 3.21, "volume_Å3_per_atom": 16.03, "magnetic_order": "none", "dimensions_of_bonding": 3, "is_polar": false, "nearest_neighbours_Å": {"P–P": 2.25}, "neighbours": {"P": "4 P (2 at 2.25 and 2 at 2.56 Å, the nearest two 98° apart)"}}, "measured": ["Measured on P (black phosphorus): band gap 0.3 eV (multilayer).", "Measured on P (orthorhombic black phosphorus, Cmce): band gap 0.28 eV (powder, diffuse reflectance infrared spectroscopy).", "Measured on P (black phosphorus (orthorhombic), Cmce): band gap 0.33 eV (4.4 K, scanning tunneling spectroscopy).", "Measured on P (phase not stated): cohesive energy 331 kJ/mol (atomization enthalpy at 0 K).", "Measured on P (white, I-43m): cohesive energy 314.64 kJ/mol (298 K).", "Measured on P (white, I-43m): cohesive energy 75 kcal/mol (enthalpy of atomization at 300 K).", "Measured on P (cubic): density 1.83 g/cm³.", "Measured on P (yellow (white) phosphorus, I-43m): density 1.82 g/cm³ (293 K).", "Measured on P (P4 molecular solid): density 1.82 g/cm³ (298 K).", "Measured on P (red): formation enthalpy -18.4 kJ/mol (298 K, relative to white phosphorus).", "Measured on P (red): formation enthalpy -18 kJ/mol (relative to white P).", "Measured on P (Cmce): volume 19.03 Å³/atom (293 K, diffraction)."], "structure": {"cell": {"a": 3.4, "b": 5.05, "c": 3.734}, "sites": [["P", "4e", 0, 0.25, 0.0524]], "relaxed_in": "r²SCAN", "before_relaxation": {"source": "a calculated one from the Open Quantum Materials Database", "space_group": "Imma", "cell": {"a": 3.417, "b": 5.033, "c": 3.676}, "sites": [["P", "4e", 0, 0.25, 0.0469]]}}, "notes_on_the_results": {"notes": ["The formation energy is relative to black P (measured enthalpies usually start from red P or else from white P, which lies higher).", "The crystal lies 116 meV per atom above another structure of this formula, in space group P2/c, whose strongest bonds, judged by their lengths, form layers. That structure has a formation energy of −0.020 eV per atom and 23.1 Å³ per atom, and is listed with 84 atoms in its primitive cell. On its own mesh of k-points, that structure's gap is 2.0 eV in r²SCAN. The Materials Project or the COD lists a sample in that space group.", "No moments survive from a start with parallel spins.", "Its electrons could fill whole bands, but these overlap the next by at least 1.03 eV."]}, "run_times": {"relaxation_and_ground_state": ["The learned potential PET-MAD, first guess at the structure, which DFT may not use (2 atoms): 12 s on 4 vCPUs (AMD EPYC).", "r²SCAN single point (2 atoms, 288 k-points, spin-polarised): 6 s on 4 vCPUs (Intel Xeon).", "r²SCAN relaxation (2 atoms, 3,072 k-points, 8 steps): 20 s on 4 vCPUs (Intel Xeon).", "r²SCAN relaxation (2 atoms, 20×20×20 k-mesh, 5 steps): 12 s on 16 vCPUs (Intel Xeon).", "r²SCAN single point with band energies (2 atoms, 1,536 k-points, bands at 1,028 k-points): 13 s on 4 vCPUs (Intel Xeon).", "Together these used 6.6 vCPU-minutes."]}}